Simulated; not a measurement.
{"formula": "Ca5Al2Sn5", "space_group": "C2/m", "property": "relaxed structure and formation energy", "method": {"name": "r²SCAN", "program": "dft", "known_error": "On alloys and other crystals with few anions or none in our tests, it missed measured formation enthalpies by 0.05 eV per atom and volumes by 1.5% on average. Its competing phases and elements may have used any of our builds. Put on one zero, their energies agreed within 0.13 meV per atom in nine of ten, but about one magnetic run in fifty ended in another state."}, "notes": ["A learned potential took the relaxation's first steps, and DFT finished it. No distortion of lower symmetry was looked for, except any that an order of spins or orbitals brings, so the crystal may be unstable against one.", "The values with spin–orbit coupling rest on a further run, with no atom moved. All the others leave it out.", "The hull is built from a list of measured and predicted phases of these elements, in the same method. Most of those were relaxed by a learned potential and then loosely by DFT, which in a few left the potential's cell as it was.", "The states at the Fermi level are averaged over about 0.1 eV.", "A label such as Ca1 counts that element's sites, in the structure's order.", "The formation energy is relative to fcc Ca, fcc Al and grey Sn.", "Our list of phases has no other structure of this formula, so none was compared.", "r²SCAN puts grey tin, the reference for Sn, about 0.1 eV per atom too far below white tin, the metal (against the real difference in Mehl et al., arXiv:2010.07168). So a metal's formation energy can be about 0.1 eV too high for each Sn atom, as our fit to measured intermetallics also finds, with a wide scatter. That changes its energy above the hull only where elemental Sn is a competing phase."], "caution": "Some of these results are doubtful; see the notes after them.", "values": {"formation_energy_eV_per_atom": -0.554, "energy_above_hull_meV_per_atom": 73, "cohesive_energy_eV_per_atom": 3.38, "band_gap_eV": 0.0, "states_at_fermi_level_per_eV_per_atom": 0.18, "unenhanced_sommerfeld_coefficient_mJ_per_K2_per_mol_of_atoms": 0.42, "density_g_per_cm3": 4.3, "volume_Å3_per_atom": 27.31, "magnetic_order": "none", "formation_energy_with_spin_orbit_eV_per_atom": -0.555, "band_gap_with_spin_orbit_eV": 0.0, "states_at_fermi_level_with_spin_orbit_per_eV_per_atom": 0.18, "dimensions_of_bonding": 3, "is_polar": false, "nearest_neighbours_Å": {"Al–Sn": 2.73, "Ca–Al": 3.12, "Sn–Sn": 3.15, "Ca–Sn": 3.22}, "neighbours": {"Ca1": "6 Sn (2 at 3.36 and 4 at 3.39 Å), 4 Al at 3.51 Å and 2 Ca at 3.80 Å", "Ca2": "3 Al (2 at 3.12 and 1 at 3.27 Å), 7 Sn at 3.24 to 3.32 Å and 3 Ca (1 at 3.54, 1 at 3.67 and 1 at 3.80 Å)", "Ca3": "7 Sn at 3.22 to 3.71 Å, 4 Ca (1 at 3.54, 1 at 3.67 and 2 at 3.92 Å) and 1 Al at 3.57 Å", "Al": "4 Sn (1 at 2.73, 2 at 2.79 and 1 at 3.21 Å) and 6 Ca at 3.12 to 3.57 Å", "Sn1": "4 Sn (2 at 3.15 and 2 at 3.34 Å) and 8 Ca (4 at 3.24 and 4 at 3.71 Å)", "Sn2": "3 Al (2 at 2.79 and 1 at 3.21 Å, the nearest two 116° apart), 1 Sn at 3.15 Å and 6 Ca at 3.27 to 3.37 Å", "Sn3": "1 Al at 2.73 Å, 7 Ca at 3.22 to 3.39 Å and 1 Sn at 3.34 Å"}, "lowest_mixture_of_other_formulas": [{"formula": "Ca3Al2Sn3", "space_group": "Pnma", "share_of_atoms": 0.667, "formation_energy_eV_per_atom": -0.566, "structure_is_by_analogy": true}, {"formula": "CaSn", "space_group": "Cmcm", "share_of_atoms": 0.333, "formation_energy_eV_per_atom": -0.75, "structure_is_from": "the Materials Project"}], "energy_above_that_mixture_meV_per_atom": 73}, "structure": {"cell": {"a": 16.286, "b": 4.746, "c": 11.074, "beta": 130.02}, "sites": [["Ca", "2a", 0, 0, 0], ["Ca", "4i", 0.0887, 0, 0.4123], ["Ca", "4i", 0.1934, 0, 0.8208], ["Al", "4i", 0.349, 0, 0.6974], ["Sn", "2d", 0, 0.5, 0.5], ["Sn", "4i", 0.2553, 0, 0.3387], ["Sn", "4i", 0.4365, 0, 0.1471]], "relaxed_in": "r²SCAN", "before_relaxation": {"source": "a calculated one from the Alexandria database", "space_group": "C2/m", "cell": {"a": 16.356, "b": 4.761, "c": 10.816, "beta": 129.06}, "sites": [["Ca", "2a", 0, 0, 0], ["Ca", "4i", 0.1041, 0, 0.4162], ["Ca", "4i", 0.1809, 0, 0.8239], ["Al", "4i", 0.3564, 0, 0.7572], ["Sn", "2d", 0, 0.5, 0.5], ["Sn", "4i", 0.2562, 0, 0.318], ["Sn", "4i", 0.4398, 0, 0.1409]]}}, "notes_on_the_results": {"notes": ["The crystal's relaxation moved far from the starting structure.", "No moments survive from a start with parallel spins.", "It has no gap, as the valence and conduction bands overlap, by at least 0.64 eV.", "With spin–orbit coupling it has no gap, as the valence and conduction bands overlap by at least 0.62 eV. Without it there is none, as they overlap by at least 0.64 eV. The two overlaps come from different k-points, so a change in them needn't all be the coupling's."]}, "run_times": {"relaxation_and_ground_state": ["The learned potential PET-MAD, first guess at the structure, which DFT may not use (12 atoms): 10 s on 4 vCPUs (AMD EPYC).", "r²SCAN single point, 2 runs (12 atoms): 14 s (120 k-points, light settings) and 17 s (30 k-points, spin-polarised) on 4 vCPUs (AMD EPYC).", "r²SCAN single point, 2 runs (12 atoms): 12 s (300 k-points) and 12 s (120 k-points, spin-polarised, light settings) on 16 vCPUs (AMD EPYC).", "r²SCAN relaxation (12 atoms, 135 k-points, 11 steps): 29 s on 16 vCPUs (AMD EPYC).", "r²SCAN single point with band energies, 3 runs (12 atoms, 160 k-points): from 9 s (bands at 20 k-points) to 17 s (bands at 182 k-points) on 16 vCPUs (AMD EPYC), summing to 36 s.", "r²SCAN single point with density of states (12 atoms, 72 k-points, 576-point k-mesh for the density of states): 13 s on 16 vCPUs (AMD EPYC).", "r²SCAN+SOC single point with density of states (12 atoms, 72 k-points, 576-point k-mesh for the density of states): 63 s on 16 vCPUs (AMD EPYC).", "r²SCAN+SOC single point with band energies (12 atoms, 72 k-points, bands at 13 k-points): 19 s on 16 vCPUs (AMD EPYC).", "Together these used 52 vCPU-minutes."]}}